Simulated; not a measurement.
{"formula": "Ti2Ni2Ga", "space_group": "P4/mbm", "property": "electric field gradients and quadrupole couplings", "method": {"name": "r²SCAN", "program": "our DFT code", "known_error": "In our tests on 74 crystals, 83 quadrupole couplings of various elements lay typically 10% from the measured ones, and within 25% four times in five, though small ones can be far off."}, "notes": ["The gradients are for atoms at rest. Vzz is the tensor's principal value of largest size. A coupling is the size of eQVzz/h, for the isotope's tabulated quadrupole moment Q (Stone, IAEA, INDC(NDS)-0833, 2021).", "The gradient at Ni is less sure than the known error says. In our repeats of gradients over 0.3 × 10²¹ V/m² that passed our other checks, our DFT code's and VASP's sizes differed by over a quarter at 17 of 48 sites of Ni and 12 of 44 of Ir, against 4% of all others."], "caution": "Some of these results are doubtful; see the notes after them.", "values": {"sites": {"Ti": {"Vzz_1e21_V_per_m2": 3.48, "asymmetry": 0.62, "isotope": "49Ti", "quadrupole_coupling_size_MHz": 20.8, "highest_NQR_line_MHz": 4.27}, "Ni": {"Vzz_1e21_V_per_m2": 4.57, "asymmetry": 0.38, "isotope": "61Ni", "quadrupole_coupling_size_MHz": 17.9, "highest_NQR_line_MHz": 9.16}, "Ga": {"Vzz_1e21_V_per_m2": 6.88, "asymmetry": 0.0, "Vzz_axis": "along c", "isotope": "69Ga", "quadrupole_coupling_size_MHz": 28.4, "highest_NQR_line_MHz": 14.2}}}, "structure": {"cell": {"a": 6.704, "c": 3.036}, "sites": [["Ti", "4g", 0.1708, 0.6708, 0], ["Ni", "4h", 0.3719, 0.8719, 0.5], ["Ga", "2b", 0, 0, 0.5]], "relaxed_in": "r²SCAN", "starting_structure": "a calculated one from the Open Quantum Materials Database"}, "ground_state": {"method": "r²SCAN", "program": "our DFT code", "energy_above_hull_meV_per_atom": 7, "magnetic_order": "none"}, "notes_on_the_results": {"notes": ["By Löwdin's projections, Ga's p orbital along the axis of Vzz holds 0.77 electrons, and the two across it 1.00 each on average. These counts move charge from anions to cations, so they compare only between sites with like neighbours, and to about 0.03 electron. In our tests such counts followed large changes of a gradient, but not always those of about 10%.", "At Ti and Ni, a coarser mesh of k-points may change the gradient by up to a quarter, or by 0.04 × 10²¹ V/m² where it is small.", "The remaining notes are on the crystal's structure and ground state.", "The crystal lies 7 meV per atom above another structure of this formula, one built by analogy with a form of Ti₂Ni₂In, in space group P4_2/mnm."]}, "run_times": {"this_property": ["Our DFT code, r²SCAN single point with electric field gradients (10 atoms, 2,736 k-points): 22 s on 16 vCPUs (AMD EPYC).", "Our DFT code, r²SCAN single point with electric field gradients (10 atoms, 1,372 k-points): 46 s on 4 vCPUs (AMD EPYC).", "Our DFT code, r²SCAN single point (10 atoms, 648 k-points): 33 s on 4 vCPUs (AMD EPYC).", "Together these used 11 vCPU-minutes."]}}